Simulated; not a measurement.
{"formula": "RbTl2CdBr5", "space_group": "I4/mcm", "property": "relaxed structure and formation energy", "method": {"name": "r²SCAN+rVV10", "program": "our DFT code"}, "notes": ["A learned potential took the relaxation's first steps, and DFT finished it. No distortion of lower symmetry was looked for, except any that an order of spins or orbitals brings, so the crystal may be unstable against one.", "The values with spin–orbit coupling rest on a further run, with no atom moved. All the others leave it out. In our tests on six compounds, our DFT code and VASP differed by 0.01 eV per atom on average in the coupling's effect on the formation energy.", "The hull is built from a list of measured and predicted phases of these elements, in the same method. Most of those were relaxed by a learned potential and then loosely by DFT, which in a few left the potential's cell as it was.", "Without spin–orbit coupling, which lowers free atoms of Tl, Pb, Bi and Po, the cohesive energy is too high.", "A label such as Br1 counts that element's sites, in the structure's order.", "The formation energy is relative to bcc Rb, hcp Tl, hcp Cd and solid Br₂.", "Our list of phases has no other structure of this formula, so none was compared.", "Without spin–orbit coupling, the gap in r²SCAN+rVV10 of a halide of Tl or Pb is typically about 10% too narrow.", "With spin–orbit coupling a gap in r²SCAN+rVV10 is usually too narrow, so it needn't be nearer the real one than the gap without."], "structure": {"cell": {"a": 8.559, "c": 15.969}, "sites": [["Rb", "4a", 0, 0, 0.25], ["Tl", "8h", 0.1494, 0.6494, 0], ["Cd", "4b", 0, 0.5, 0.25], ["Br", "4c", 0, 0, 0], ["Br", "16l", 0.1668, 0.6668, 0.3524]], "relaxed_in": "r²SCAN+rVV10", "before_relaxation": {"source": "a calculated one from the Alexandria database", "space_group": "I4/mcm", "cell": {"a": 8.898, "c": 16.291}, "sites": [["Rb", "4a", 0, 0, 0.25], ["Tl", "8h", 0.1594, 0.6594, 0], ["Cd", "4b", 0, 0.5, 0.25], ["Br", "4c", 0, 0, 0], ["Br", "16l", 0.1614, 0.6614, 0.3522]]}}, "values": {"formation_energy_eV_per_atom": -1.217, "energy_above_hull_meV_per_atom": 20, "cohesive_energy_eV_per_atom": 2.8, "band_gap_eV": 2.85, "gap_is_direct": true, "least_direct_gap_eV": 2.85, "density_g_per_cm3": 5.71, "volume_Å3_per_atom": 32.5, "magnetic_order": "none", "formation_energy_with_spin_orbit_eV_per_atom": -1.177, "band_gap_with_spin_orbit_eV": 2.63, "least_direct_gap_with_spin_orbit_eV": 2.64, "dimensions_of_bonding": 3, "is_polar": false, "nearest_neighbours_Å": {"Cd–Br": 2.6, "Tl–Br": 3.24, "Rb–Br": 3.58}, "neighbours": {"Rb": "10 Br (8 at 3.58 and 2 at 3.99 Å)", "Tl": "8 Br (2 at 3.24, 2 at 3.26 and 4 at 3.59 Å) and 1 Tl at 3.62 Å", "Cd": "4 Br at 2.60 Å [CdBr₄ tetrahedron, angles 102 to 113°]", "Br1": "4 Tl at 3.26 Å and 2 Rb at 3.99 Å", "Br2": "1 Cd at 2.60 Å, 3 Tl (1 at 3.24 and 2 at 3.59 Å) and 2 Rb at 3.58 Å"}, "lowest_mixture_of_other_formulas": [{"formula": "RbCdBr3", "space_group": "Pnma", "share_of_atoms": 0.556, "formation_energy_eV_per_atom": -1.463, "structure_is_from": "the Materials Project"}, {"formula": "TlBr", "space_group": "Pm-3m", "share_of_atoms": 0.444, "formation_energy_eV_per_atom": -0.954, "structure_is_from": "the Materials Project"}], "energy_above_that_mixture_meV_per_atom": 20}, "notes_on_the_results": {"notes": ["Through its 8 Br, Tl shares faces with 5 Tl, edges with 2 Cd, and corners with 2 Tl and 2 Cd. Through its 4 Br, Cd shares edges with 4 Tl, and corners with 4 Tl. That count leaves out Rb.", "No moments survive from a start with parallel spins.", "The band gap is direct, at the zone-boundary point k = (0, 0, 1). The valence bands are as high at Γ, to within 0.01 eV. Here k is in the reciprocal axes of the conventional cell."], "on_the_method": {"known_error": "On compounds with a large volume per atom in our tests, it missed measured formation enthalpies by 0.06 eV per atom and volumes by 1.7% on average. Its competing phases and elements may have used any of our builds. Put on one zero, their energies agreed within 0.13 meV per atom in nine of ten, but about one magnetic run in fifty ended in another state."}}, "run_times": {"relaxation_and_ground_state": ["The learned potential PET-MAD, first guess at the structure, which DFT may not use (18 atoms): 15 s on 4 vCPUs (Intel Xeon).", "Our DFT code, r²SCAN+rVV10 single point, 2 runs (18 atoms, 16 k-points): 12 s and 23 s (spin-polarised) on 4 vCPUs (Intel Xeon).", "Our DFT code, r²SCAN+rVV10 relaxation, 2 runs (18 atoms): 12 s (16 k-points, 7 steps) and 12 s (75 k-points, 2 steps) on 16 vCPUs (Intel Xeon).", "Our DFT code, r²SCAN+rVV10 single point with band energies, 2 runs (18 atoms, 16 k-points): 8 s (bands at 38 k-points) and 9 s (bands at 13 k-points) on 16 vCPUs (Intel Xeon).", "Our DFT code, r²SCAN+rVV10+SOC single point with band energies, 2 runs (18 atoms, 16 k-points): 7 s (bands at 8 k-points) and 44 s (with a search for the band edges over many further k-points) on 16 vCPUs.", "Together these used 28 vCPU-minutes."]}}